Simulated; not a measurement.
{"formula": "Y2Pd3ZnGe4", "space_group": "P-4m2", "property": "electric field gradients and quadrupole couplings", "method": {"name": "r²SCAN", "program": "our DFT code", "known_error": "In our tests on 74 crystals, 83 quadrupole couplings of various elements lay typically 10% from the measured ones, and within 25% four times in five, though small ones can be far off."}, "notes": ["The gradients are for atoms at rest. Vzz is the tensor's principal value of largest size. A coupling is the size of eQVzz/h, for the isotope's tabulated quadrupole moment Q (Stone, IAEA, INDC(NDS)-0833, 2021). A site's number counts its element's sites in the structure's order."], "caution": "Some of these results are doubtful; see the notes after them.", "values": {"sites": {"Y": {"Vzz_1e21_V_per_m2": 4.81, "asymmetry": 0.02}, "Pd1": {"Vzz_1e21_V_per_m2": -2.86, "asymmetry": 0.0, "isotope": "105Pd", "quadrupole_coupling_size_MHz": 45.7, "highest_NQR_line_MHz": 13.7}, "Pd2": {"Vzz_1e21_V_per_m2": -4.39, "asymmetry": 0.05, "isotope": "105Pd", "quadrupole_coupling_size_MHz": 70.0, "highest_NQR_line_MHz": 21.0}, "Zn": {"Vzz_1e21_V_per_m2": -1.39, "asymmetry": 0.0, "Vzz_axis": "along c", "isotope": "67Zn", "quadrupole_coupling_size_MHz": 4.11, "highest_NQR_line_MHz": 1.23}, "Ge1": {"Vzz_1e21_V_per_m2": -8.23, "asymmetry": 0.0, "isotope": "73Ge", "quadrupole_coupling_size_MHz": 39.0, "highest_NQR_line_MHz": 6.5}, "Ge2": {"Vzz_1e21_V_per_m2": -7.57, "asymmetry": 0.0, "isotope": "73Ge", "quadrupole_coupling_size_MHz": 35.9, "highest_NQR_line_MHz": 5.98}, "Ge3": {"Vzz_1e21_V_per_m2": 0.78, "asymmetry": 0.8, "isotope": "73Ge", "quadrupole_coupling_size_MHz": 3.71, "highest_NQR_line_MHz": 0.586}}}, "structure": {"cell": {"a": 4.083, "c": 10.93}, "sites": [["Y", "2g", 0, 0.5, 0.2414], ["Pd", "1a", 0, 0, 0], ["Pd", "2g", 0, 0.5, 0.6379], ["Zn", "1b", 0.5, 0.5, 0], ["Ge", "1c", 0.5, 0.5, 0.5], ["Ge", "1d", 0, 0, 0.5], ["Ge", "2g", 0, 0.5, 0.8606]], "relaxed_in": "r²SCAN", "starting_structure": "a calculated one from the Alexandria database"}, "ground_state": {"method": "r²SCAN", "program": "our DFT code", "energy_above_hull_meV_per_atom": 23, "magnetic_order": "none"}, "notes_on_the_results": {"notes": ["The gradient at Pd1 and Pd2 is what is left of large parts that cancel. In our repeats of gradients over 0.3 × 10²¹ V/m² that passed our other checks, our DFT code's and VASP's sizes differed by over a quarter at 3 of 36 sites of Pd and 12 of 55 of Pt.", "At Y, Pd1, Pd2, Ge1, Ge2 and Ge3, a coarser mesh of k-points may change the gradient by up to a quarter, or by 0.04 × 10²¹ V/m² where it is small."]}, "run_times": {"this_property": ["Our DFT code, r²SCAN single point with electric field gradients (10 atoms, 2,250 k-points): 32 s on 16 vCPUs (AMD EPYC).", "Our DFT code, r²SCAN single point with electric field gradients (10 atoms, 968 k-points): 55 s on 4 vCPUs (AMD EPYC).", "Together these used 12 vCPU-minutes."]}}